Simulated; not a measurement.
{"formula": "C15H10F2N2O5", "space_group": "Pc", "property": "effective masses", "method": {"name": "r²SCAN+rVV10 without spin–orbit coupling or phonons, as the bare bands' conductivity masses, averaged over each edge's carriers at 300 K", "program": "The DFT code and BoltzTraP2 26.3.1"}, "notes": ["A carrier's mass is the harmonic mean over directions.", "The distance to the next band is the least at one k-point, among the states within 0.1 eV of the edge.", "A density-of-states mass gives the effective density of states at 300 K, and can lie under the conductivity mass where a band isn't parabolic.", "Values are capped at 50 mₑ. A heavier mass is only rough, and the interpolation's noise can make it far too light.", "Coordinates of k are in the reciprocal axes of the conventional cell.", "The remaining notes are on the crystal's structure and ground state.", "In a crystal of molecules, the gap in r²SCAN+rVV10 was typically 35 to 45% narrower than by G₀W₀ in our tests."], "values": {"electron_mass_mₑ": 3.3, "electron_masses_by_direction_mₑ": {"at 10° from a": 1.2, "at 10° from the normal to the ab plane": 14, "along b": "over 50"}, "electron_density_of_states_mass_mₑ": 4.4, "effective_density_of_conduction_states_at_300_K_per_cm3": 2.3e+20, "conduction_bottom_at": "zone-boundary point k = (0.5, 0, 0)", "distance_to_the_next_conduction_band_eV": 0.0, "hole_mass_mₑ": 14, "hole_masses_by_direction_mₑ": {"at 4° from a": 6.2, "at 4° from the normal to the ab plane": 18, "along b": "over 50"}, "hole_density_of_states_mass_mₑ": 8.0, "effective_density_of_valence_states_at_300_K_per_cm3": 5.6e+20, "valence_top_at": "zone-boundary point k = (0.5, 0.5, 0)", "distance_to_the_next_valence_band_eV": 0.0}, "structure": {"cell": {"a": 4.892, "b": 14.072, "c": 9.394, "beta": 96.05}, "sites": [["C", "2a", 0, 0.0153, 0], ["C", "2a", 0.0314, 0.284, 0.5801], ["C", "2a", 0.0557, 0.1856, 0.979], ["C", "2a", 0.122, 0.0929, 0.9404], ["C", "2a", 0.3484, 0.2199, 0.4375], ["C", "2a", 0.6041, 0.4308, 0.8049], ["C", "2a", 0.6797, 0.4766, 0.2762], ["C", "2a", 0.7176, 0.3553, 0.7376], ["C", "2a", 0.7642, 0.2947, 0.1214], ["C", "2a", 0.7455, 0.1208, 0.1351], ["C", "2a", 0.812, 0.029, 0.0979], ["C", "2a", 0.8698, 0.4593, 0.1786], ["C", "2a", 0.8669, 0.2, 0.078], ["C", "2a", 0.9156, 0.37, 0.6426], ["C", "2a", 0.9882, 0.4635, 0.6149], ["H", "2a", 0.0567, 0.0556, 0.4704], ["H", "2a", 0.1446, 0.3558, 0.1201], ["H", "2a", 0.1988, 0.1845, 0.3609], ["H", "2a", 0.422, 0.1714, 0.5234], ["H", "2a", 0.4555, 0.418, 0.8804], ["H", "2a", 0.5174, 0.2465, 0.383], ["H", "2a", 0.5908, 0.4178, 0.3292], ["H", "2a", 0.5947, 0.1326, 0.2096], ["H", "2a", 0.6584, 0.2828, 0.7577], ["H", "2a", 0.7195, 0.0314, 0.6457], ["O", "2a", 0.2272, 0.3028, 0.495], ["O", "2a", 0.3437, 0.0094, 0.3019], ["O", "2a", 0.4596, 0.1386, 0.7995], ["O", "2a", 0.5216, 0.3024, 0.1435], ["O", "2a", 0.9554, 0.2039, 0.6039], ["N", "2a", 0.321, 0.0735, 0.84], ["N", "2a", 0.9468, 0.3671, 0.1403], ["F", "2a", 0.1585, 0.2603, 0.9171], ["F", "2a", 0.1737, 0.484, 0.5242]], "relaxed_in": "r²SCAN+rVV10", "starting_structure": "a measured one from the Crystallography Open Database"}, "ground_state": {"method": "r²SCAN+rVV10", "program": "dft", "energy_above_hull_meV_per_atom": 368, "magnetic_order": "none"}, "notes_on_the_results": {"notes": ["Electrons, whose edge lies at the zone-boundary point k = (0.5, 0, 0): 1.19 mₑ at 10° from a, 14.5 at 10° from the normal to the ab plane and 320 along b, with a harmonic mean of 3.30. Their density-of-states mass, with all bands and valleys, is 4.40 mₑ. At the edge's own wavevector, the next band lies 0.08 eV higher. Among the states within 0.1 eV of the edge, that vertical distance falls to zero.", "The valence band comes within 0.02 eV of its top at the zone-boundary point k = (0.5, 0, 0) too.", "Holes, whose edge lies at the zone-boundary point k = (0.5, 0.5, 0): 6.19 mₑ at 4° from a, 18.3 at 4° from the normal to the ab plane and 540 along b, with a harmonic mean of 13.7. Their band comes within 0.02 eV of that edge at the zone-boundary point k = (0.5, 0, 0), where the gap counts as direct. Their density-of-states mass, with all bands and valleys, is 7.96 mₑ. At the edge's own wavevector, the next band lies 0.06 eV lower. Among the states within 0.1 eV of the edge, that vertical distance falls to zero.", "The remaining notes are on the crystal's structure and ground state.", "Its volume ends 7% smaller and its cell's c ends 7% shorter than in the measured structure from which it began. The calculation leaves out thermal and zero-point expansion."], "on_the_method": {"known_error": "We have no test on crystals of molecules or on bands as narrow as its electrons' and holes', whose masses depend strongly on the functional, and whose real carriers often hop as small polarons."}}, "run_times": {"this_property": ["r²SCAN+rVV10 single point with band energies, 5 runs (68 atoms, 20 k-points): from 48 s (bands at 36 k-points) to 7.1 min (bands at 320 k-points) on 16 vCPUs, summing to 14 min.", "BoltzTraP2, band interpolation and Boltzmann transport (68 atoms, 5 bands, 390 irreducible k-points): 5 s on 4 vCPUs (AMD EPYC).", "Together these used 3.8 vCPU-hours."]}}